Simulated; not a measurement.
{"formula": "La2MgTiO6", "space_group": "P2_1/c", "property": "the gap and the moments in HISS, a hybrid with two range separations", "method": {"name": "a middle-range hybrid, starting from the crystal as relaxed in r²SCAN", "program": "dft", "run_in": "HISS", "in_general": "HISS has exact exchange only at middle range (Lucero et al., 2012). Spin–orbit coupling and zero-point motion are left out. Allowing for those, in our tests it usually beat HSE06 in main-group semiconductors above 1.5 eV (tetrahedral ones mostly within 0.3), copper and silver halides, and wide-gap ionic crystals, though there it stays too narrow. Narrower gaps were too wide, and transition-metal oxides' by up to 3 eV. The DFT code gives the levels and the moments, and our own scripts find the band edges among them.", "caveats": ["The authors of HISS fitted its three parameters partly to the band gaps of a small set of solids, and this crystal may have been among them."]}, "notes": ["The DFT code calculated the crystal as relaxed in r²SCAN, with no atom moved, in HISS, which has exact exchange only at middle range, on PBE: at most 36%, where two electrons are 0.8 Å apart, and none where they meet or are far apart."], "values": {"band_gap_by_HISS_in_eV": 5.73, "excess_of_the_least_direct_gap_over_the_band_gap_by_HISS_in_eV": 0}, "structure": {"cell": {"a": 5.558, "b": 5.588, "c": 9.624, "beta": 125.19}, "sites": [["La", "4e", 0.2562, 0.0323, 0.7495], ["Mg", "2a", 0, 0, 0], ["Ti", "2d", 0.5, 0, 0.5], ["O", "4e", 0.1795, 0.0172, 0.257], ["O", "4e", 0.2632, 0.7084, 0.0403], ["O", "4e", 0.3342, 0.221, 0.042]], "relaxed_in": "r²SCAN", "starting_structure": "a measured one from the Crystallography Open Database"}, "notes_on_the_results": {"notes": ["Band gap (HISS): 5.73 eV, direct, at Γ. r²SCAN's own gap is 3.68 eV, and direct."]}, "run_times": {"this_calculation": ["HISS single point with band energies (20 atoms, 24 k-points, bands at 6 k-points): 1.8 min on 16 vCPUs (AMD EPYC)."]}}